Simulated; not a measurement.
{"formula": "Ba4Se3S", "space_group": "R-3m", "property": "Seebeck coefficient against doping and temperature", "of": {"carriers": "electrons"}, "method": {"name": "Boltzmann equation at a constant relaxation time, on r²SCAN's bands with spin–orbit coupling and without rVV10", "program": "The DFT code and BoltzTraP2 26.3.1", "known_error": "In our only tests with gaps over 1 eV in r²SCAN, on three oxides and TiCoSb, whose gaps reach 2.2 eV, it fell short of all 14 measured coefficients, typically by a third. Our checks add no k-points between the lines that a note describes, so a value can occasionally be off by several times what they show, above all where many bands cross near an edge, as in a supercell."}, "notes": ["Each mass is that of one parabolic band with as many electrons and the same conductivity or Seebeck coefficient.", "The values without an axis are for grains of all orientations side by side.", "While one sign of carrier conducts, the coefficient depends on how the relaxation time changes with energy, and not on its length. The second set of values has scattering in proportion to the density of states, which in doped crystals missed measurements by more, nearly always falling short, and sometimes had the wrong sign.", "The highest power factor is sought among the dopings of 10¹⁷ to 10²¹ per cm³ that give the coefficient the carriers' own sign, and leave the Fermi level within 0.5 eV of the gap.", "Doping only moves the Fermi level in the static crystal's bands, which is crude at 10²¹ per cm³. Phonon drag and polarons are left out, and whether the crystal can be so doped or so heated isn't calculated.", "The remaining notes are on the crystal's structure and ground state.", "The gap in r²SCAN+rVV10 is typically 20 to 30% too narrow, by our tests."], "values": {"net_doping_per_cm3": [1e+18, 1e+19, 1e+20, 1e+21], "seebeck_coefficient_microvolt_per_K": {"300 K": [-499, -303, -127, -26], "600 K": [-588, -391, -201, -57], "900 K": [-640, -442, -248, -87]}, "seebeck_coefficient_with_scattering_by_density_of_states_microvolt_per_K": {"300 K": [-455, -260, -94, -14], "600 K": [-543, -346, -160, -34], "900 K": [-593, -396, -204, -55]}, "seebeck_coefficient_by_axis_microvolt_per_K": {"a": {"300 K": [-499, -303, -127, -30], "600 K": [-589, -392, -202, -61], "900 K": [-642, -444, -250, -90]}, "c": {"300 K": [-499, -303, -127, -16], "600 K": [-587, -389, -199, -47], "900 K": [-635, -437, -242, -79]}}, "conductivity_over_relaxation_time_1e18_per_ohm_m_s": {"300 K": [0.065, 0.65, 6.5, 57], "600 K": [0.064, 0.64, 6.3, 56], "900 K": [0.062, 0.62, 6.1, 55]}, "conductivity_over_relaxation_time_by_axis_1e18_per_ohm_m_s": {"a": {"300 K": [0.066, 0.66, 6.5, 59], "600 K": [0.064, 0.64, 6.3, 59], "900 K": [0.063, 0.63, 6.2, 58]}, "c": {"300 K": [0.065, 0.65, 6.4, 53], "600 K": [0.063, 0.63, 6.3, 51], "900 K": [0.061, 0.61, 6.0, 49]}}, "fermi_level_above_the_conduction_band_bottom_eV": {"300 K": [-0.08, -0.02, 0.07, 0.33], "600 K": [-0.22, -0.1, 0.04, 0.32], "900 K": [-0.39, -0.21, -0.01, 0.31]}, "conductivity_mass_in_electron_masses": {"300 K": [0.43, 0.43, 0.44, 0.49], "600 K": [0.44, 0.44, 0.45, 0.5], "900 K": [0.45, 0.46, 0.46, 0.51]}, "seebeck_mass_in_electron_masses": {"300 K": [1.0, 1.0, 1.0, 0.86], "600 K": [1.0, 1.0, 1.0, 0.97], "900 K": [1.0, 1.0, 1.0, 1.0]}, "highest_power_factor_over_relaxation_time_1e10_W_per_m_K2_s": {"300 K": 10, "600 K": 28, "900 K": 48}, "doping_at_that_power_factor_per_cm3": {"300 K": 9e+19, "600 K": 2e+20, "900 K": 4e+20}, "seebeck_coefficient_at_that_power_factor_microvolt_per_K": {"300 K": -132, "600 K": -142, "900 K": -148}, "gap_of_these_bands_eV": 2.25}, "structure": {"cell": {"a": 4.633, "c": 45.418}, "sites": [["Ba", "6c", 0, 0, 0.127], ["Ba", "6c", 0, 0, 0.3757], ["Se", "3a", 0, 0, 0], ["Se", "6c", 0, 0, 0.2487], ["S", "3b", 0, 0, 0.5]], "relaxed_in": "r²SCAN+rVV10", "starting_structure": "a guess, made by putting other elements into another crystal's structure, and relaxing or resizing it with learned potentials"}, "ground_state": {"method": "r²SCAN+rVV10", "program": "dft", "energy_above_hull_meV_per_atom": 3, "magnetic_order": "none"}, "notes_on_the_results": {"notes": ["The bands have a gap of 2.25 eV, against a gap of 2.37 eV without spin–orbit coupling.", "The sums count the calculated bands' states within 1.2 eV of the band edges, with BoltzTraP2's limit on the Fermi function's argument (fd._FD_XMAX) set to 60. For the second set, our script finds the mean squared velocity at each energy in bins of 0.005 meV, on up to eight randomly shifted k-meshes.", "BoltzTraP2 interpolated the bands from 673 k-points that symmetry leaves distinct, and misses further points near the edges by about 1 meV. The crystal's lattice planes lie up to 15.1 Å apart, so each k-point near a band edge was put on a line of 16 across the zone, at right angles to those planes. As a check, the sums were repeated with lines of half as many, and with a Fourier series that is smoother from one line to the next, each time with other random shifts. That changes the given tables of Seebeck coefficients and conductivities by 4% or less, with a coefficient's size taken as at least 86 μV/K and at most 500."]}, "run_times": {"this_property": ["r²SCAN single point, 2 runs (8 atoms): 6 s (49 k-points) and 10 s (128 k-points) on 4 vCPUs (AMD EPYC).", "r²SCAN single point with band energies, 2 runs (8 atoms, 49 k-points): 8 s (bands at 9 k-points) and 12 s (bands at 35 k-points) on 4 vCPUs (AMD EPYC).", "r²SCAN+SOC single point with band energies, 3 runs (8 atoms, 49 k-points): from 10 s (bands at 20 k-points) to 31 s (bands at 129 k-points) on 16 vCPUs (AMD EPYC), summing to 70 s.", "r²SCAN+SOC single point with band energies, 2 runs (8 atoms, 49 k-points, bands at 231 k-points): 45 to 52 s each on 16 vCPUs (Intel Xeon).", "BoltzTraP2, band interpolation and Boltzmann transport, 3 runs (8 atoms, 12 bands): from 15 s (341 irreducible k-points) to 35 s (673 irreducible k-points) on 4 vCPUs (AMD EPYC), summing to 77 s.", "Together these used 52 vCPU-minutes."]}}